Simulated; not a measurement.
{"material": "amorphous Zn₄₀Sn₂₃Al₂₁In₁₆ oxide", "family": "amorphous oxide semiconductors", "design": {"base": "Zn", "second": "Al", "second_percent": 21, "third": "Sn", "third_percent": 23, "fourth": "In", "fourth_percent": 16}, "nominal_atomic_percent": {"Al": 8.7, "In": 6.63, "O": 58.59, "Sn": 9.52, "Zn": 16.56}, "method": "One cell of this glass, which learned potentials quenched from the melt and DFT then relaxed. One cell's values scatter about the glass's. Springs kept the hot anions from pairing. So fast a quench leaves more disorder than a real glass has, and the composition may really crystallise or unmix. VASP then calculated the cells in r²SCAN+rVV10 at one k-point, without spin. A cell counts as relaxed if no force is over 0.15 eV/Å. A learned potential proposes how the ions follow a strain or a field, and directions in which it slides are pinned. That can leave one cell's modulus a fifth too high. The moduli are Voigt's averages, an upper bound. Neighbours are counted within 1.32 times the cation's usual distance to its three nearest anions, and their means are over the cations. The mean bond length averages each kind of bond's median. The formation energy is from the elements' crystals and molecules, whose runs had their own cutoff and k-meshes, with no correction. The electrons' responses are plain r²SCAN's. The spectrum is of independent electrons on a finer mesh, with the empty bands raised by HSE06's shift. Tauc's line is fitted where α is 30,000 to 200,000 per cm, and no gap is given where it ends well below the cells' lowest transitions. The index is at 633 nm, from ε∞ in a finite field, with that spectrum's dispersion.", "check_against_measurements": {"summary": "Against measurements on dense films and bulk glasses of oxides and oxynitrides, this method's mean error, and its root-mean-square error in a change, were: density 1% low and 5% (45 cases); Young's modulus 18% low and 21% (29 cases); index 1% high and 3% (34 cases); dielectric constant κ 3% low and 37% (76 cases); Tauc gap 13% low and 23% (31 cases, and 1 with no value). Over amorphous materials of all sorts, they were 1% high and 2% for 50 bond lengths, and 1% high and 13% for 53 coordination numbers. No formation energy or thermal conductivity was compared.", "properties": {"density": {"bar": "met", "least_change_taken_as_resolved": "12%"}, "Young's modulus": {"bar": "missed, with an error in a change of 21% (23% among films), against a bar of 11% and 64% for predicting no change", "least_change_taken_as_resolved": "26%"}, "refractive index": {"bar": "missed, with an error in a change of 4.1% among films, against a bar of 3.5% and 19% for predicting no change", "least_change_taken_as_resolved": "7%"}, "dielectric constant κ": {"bar": "missed, with an error in a change of 37% (45% among films), against a bar of 15% and 90% for predicting no change", "least_change_taken_as_resolved": "57%"}, "mean bond length": {"bar": "missed, with an error in a change of 2.7% among films, against a bar of 2% and 22% for predicting no change", "least_change_taken_as_resolved": "4%"}, "mean coordination number": {"bar": "missed, with an error in a change of 13% (15% among films), against a bar of 10% and 69% for predicting no change", "least_change_taken_as_resolved": "17%"}}}, "atoms_in_the_cell": {"Al": 9, "In": 7, "O": 61, "Sn": 10, "Zn": 17}, "density_g_per_cm3": 5.722, "youngs_modulus_gpa": 112.645, "mean_coordination": 5.093, "mean_bond_length_angstrom": 2.018, "formation_energy_ev_per_atom": -2.012, "bulk_modulus_gpa": 104.671, "shear_modulus_gpa": 42.648, "failures": [], "structure_from_the_learned_potential": {"cubic_cell_side_angstrom": 10.806, "positions_angstrom": {"Al": [[7.273, 5.52, 7.519], [9.292, 9.684, 7.343], [2.96, 1.233, 7.005], [9.403, 7.236, 2.419], [9.279, 7.302, 5.455], [1.122, 8.596, 6.151], [10.053, 9.313, 10.318], [8.477, 4.805, 5.015], [5.497, 4.735, 4.628]], "In": [[1.154, 7.15, 0.376], [0.885, 5.805, 3.955], [1.784, 3.756, 1.714], [7.939, 7.166, 10.674], [1.632, 3.929, 9.453], [9.225, 10.747, 2.301], [0.541, 3.385, 6.695]], "O": [[3.326, 0.111, 0.578], [5.642, 10.766, 10.572], [0.242, 9.499, 7.329], [3.369, 5.418, 8.499], [6.161, 8.043, 10.249], [10.692, 4.236, 2.68], [8.176, 6.226, 8.962], [6.683, 10.248, 7.788], [10.119, 0.882, 4.108], [0.227, 7.302, 5.46], [9.324, 0.582, 6.972], [2.536, 7.969, 6.935], [5.852, 4.776, 8.673], [8.079, 3.682, 3.484], [2.832, 8.119, 1.333], [8.87, 9.16, 8.958], [5.304, 8.572, 2.141], [0.575, 5.11, 8.045], [6.899, 3.664, 0.693], [5.207, 2.171, 8.623], [1.592, 9.624, 4.816], [3.747, 8.234, 9.581], [4.693, 5.903, 0.607], [6.01, 6.942, 7.486], [8.077, 1.543, 9.578], [2.496, 0.348, 8.547], [1.456, 1.443, 6.006], [0.432, 7.241, 2.52], [10.69, 0.203, 10.091], [8.553, 8.824, 5.999], [2.576, 2.932, 7.904], [3.855, 2.921, 1.075], [9.181, 6.228, 4.015], [5.232, 3.253, 3.532], [5.567, 5.738, 3.157], [7.085, 1.607, 5.772], [8.104, 3.864, 8.014], [2.117, 2.417, 3.364], [2.772, 5.285, 2.879], [1.643, 5.221, 0.213], [8.54, 10.003, 0.454], [3.145, 7.783, 4.017], [10.777, 2.44, 8.506], [9.83, 7.803, 0.543], [9.636, 4.068, 10.571], [9.334, 2.011, 1.511], [9.617, 3.5, 5.565], [3.397, 0.097, 3.574], [6.832, 4.679, 5.7], [0.928, 8.732, 9.932], [1.163, 2.4, 0.185], [8.309, 6.05, 1.591], [4.2, 4.89, 5.785], [8.682, 6.016, 6.439], [8.697, 8.725, 3.035], [5.788, 8.956, 4.969], [3.959, 10.587, 6.496], [7.433, 0.309, 3.411], [4.177, 2.294, 6.123], [1.647, 4.684, 5.503], [0.757, 10.497, 2.237]], "Sn": [[8.742, 4.08, 1.585], [5.26, 4.229, 1.643], [4.529, 9.187, 0.386], [9.913, 2.068, 10.34], [4.929, 6.617, 9.216], [4.058, 6.893, 2.446], [3.868, 9.425, 4.915], [4.403, 3.815, 7.543], [7.36, 10.464, 9.656], [1.353, 0.672, 4.072]], "Zn": [[6.495, 8.611, 6.753], [8.422, 0.232, 5.187], [0.483, 0.576, 8.047], [2.343, 9.142, 8.586], [9.931, 2.755, 3.763], [1.448, 0.355, 0.452], [8.433, 2.313, 7.029], [6.771, 2.104, 3.929], [3.743, 1.343, 2.185], [5.674, 0.877, 6.858], [9.598, 4.999, 8.766], [1.633, 8.799, 2.863], [4.095, 1.083, 9.791], [2.181, 6.046, 7.009], [6.875, 3.159, 9.479], [3.125, 3.447, 4.763], [6.792, 9.191, 3.307]]}}, "structure_relaxed_by_dft": {"cubic_cell_side_angstrom": 10.783, "positions_angstrom": {"Al": [[7.23, 5.492, 7.527], [9.34, 9.587, 7.354], [2.955, 1.291, 6.987], [9.368, 7.226, 2.443], [9.292, 7.23, 5.491], [1.128, 8.524, 6.119], [10.019, 9.307, 10.315], [8.451, 4.77, 5.035], [5.497, 4.777, 4.62]], "In": [[1.127, 7.137, 0.38], [0.904, 5.763, 3.915], [1.777, 3.697, 1.682], [7.9, 7.172, 10.693], [1.624, 4.036, 9.4], [9.179, 10.738, 2.303], [0.571, 3.492, 6.689]], "O": [[3.289, 0.096, 0.584], [5.615, 10.768, 10.56], [0.319, 9.389, 7.369], [3.346, 5.491, 8.405], [6.124, 8.047, 10.24], [10.682, 4.211, 2.672], [8.087, 6.203, 8.991], [6.641, 10.202, 7.79], [10.075, 0.875, 4.113], [0.266, 7.186, 5.492], [9.341, 0.499, 6.972], [2.727, 8.097, 6.711], [5.807, 4.767, 8.7], [8.047, 3.666, 3.503], [2.826, 8.089, 1.315], [8.848, 9.114, 8.955], [5.287, 8.554, 2.13], [0.5, 5.133, 8.055], [6.867, 3.634, 0.724], [5.178, 2.163, 8.596], [1.466, 9.568, 4.777], [3.728, 8.256, 9.519], [4.688, 5.877, 0.586], [5.97, 6.914, 7.471], [8.054, 1.54, 9.533], [2.475, 0.395, 8.519], [1.449, 1.464, 5.987], [0.422, 7.217, 2.527], [10.641, 0.212, 10.031], [8.575, 8.759, 6.008], [2.568, 2.965, 7.899], [3.867, 2.852, 1.066], [9.144, 6.205, 4.032], [5.18, 3.275, 3.577], [5.574, 5.744, 3.137], [7.104, 1.614, 5.821], [8.04, 3.845, 8.015], [2.125, 2.348, 3.304], [2.825, 5.202, 2.854], [1.678, 5.226, 0.245], [8.508, 9.992, 0.457], [3.108, 7.697, 4.009], [10.674, 2.443, 8.416], [9.797, 7.795, 0.559], [9.59, 4.068, 10.563], [9.317, 2.003, 1.492], [9.624, 3.504, 5.566], [3.35, 10.774, 3.606], [6.803, 4.653, 5.719], [0.931, 8.75, 9.958], [1.169, 2.415, 0.109], [8.295, 6.028, 1.608], [4.227, 5.012, 5.802], [8.654, 5.972, 6.47], [8.653, 8.724, 3.029], [5.732, 8.88, 4.989], [3.964, 10.662, 6.461], [7.381, 0.318, 3.428], [4.162, 2.384, 6.089], [1.737, 4.664, 5.434], [0.719, 10.489, 2.204]], "Sn": [[8.713, 4.056, 1.598], [5.218, 4.202, 1.653], [4.502, 9.182, 0.379], [9.9, 2.082, 10.288], [4.91, 6.621, 9.217], [4.053, 6.879, 2.424], [3.796, 9.313, 5.03], [4.402, 3.826, 7.546], [7.331, 10.444, 9.639], [1.326, 0.646, 4.07]], "Zn": [[6.515, 8.574, 6.749], [8.405, 0.23, 5.199], [0.478, 0.614, 7.953], [2.307, 9.186, 8.581], [9.92, 2.747, 3.776], [1.419, 0.344, 0.404], [8.489, 2.262, 7.113], [6.733, 2.104, 3.985], [3.7, 1.263, 2.211], [5.676, 0.874, 6.864], [9.533, 5.005, 8.754], [1.63, 8.799, 2.832], [4.066, 1.13, 9.816], [2.731, 6.127, 6.58], [6.847, 3.154, 9.493], [3.16, 3.41, 4.66], [6.741, 9.178, 3.335]]}}, "run_times": ["melt and quench on the learned potential PET-MAD-S 1.6 (with VASP's single points, to correct its pressure), 6 runs (97 to 104 atoms): 2,261 to 6,768 s each on 16 vCPUs (AMD EPYC, Intel Xeon).", "r²SCAN+rVV10 relaxation in VASP, 6 runs (97 to 104 atoms): 642 to 7,240 s each on 16 vCPUs (AMD EPYC, Intel Xeon).", "r²SCAN response to a field in VASP, 4 runs (97 to 104 atoms): 2,007 to 2,973 s each on 16 vCPUs (AMD EPYC).", "r²SCAN+rVV10 force constants in VASP, 4 runs (97 to 104 atoms): 1,580 to 2,282 s each on 16 vCPUs (AMD EPYC, Intel Xeon).", "r²SCAN+rVV10 elastic constants in VASP, 6 runs (97 to 104 atoms): 2,631 to 6,941 s each on 16 vCPUs (AMD EPYC, Intel Xeon).", "HSE06 levels in VASP, 4 runs (97 to 104 atoms): 222 to 307 s each on 16 vCPUs (AMD EPYC, Intel Xeon).", "r²SCAN optical spectrum in VASP, 4 runs (97 to 104 atoms): 1,694 to 2,399 s each on 16 vCPUs (AMD EPYC).", "r²SCAN response to a field in VASP (again, by damped steps, as the Born charges had missed their sum rule) (97 atoms): 4,494 s on 16 vCPUs (AMD EPYC)."]}